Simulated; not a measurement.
{"formula": "ZrAg", "space_group": "P4/nmm", "property": "relaxed structure and ground state", "method": {"name": "r²SCAN", "program": "VASP 6.6.1", "in_general": "The crystal is relaxed with density functional theory in VASP, a plane-wave PAW code, using r²SCAN, a meta-GGA functional, with spin. DFT starts from a learned potential's guess (PET-MAD or PET-OMat) where that lies near the starting structure, and from the starting structure too where the guess goes far. A few collinear magnetic orders are tried wherever a moment survives, and the relaxation keeps the starting symmetry unless such an order lowers it. All this is at 0 K, for perfectly ordered crystals, without zero-point energy, spin–orbit coupling, a Hubbard U or long-range dispersion forces. VASP gives the energies, forces and stresses, and our own optimiser moves the atoms and the cell, with the stress corrected for the finite cutoff."}, "values": {"volume_Å3_per_atom": 20.01, "density_g_per_cm3": 8.26, "formation_energy_eV_per_atom": -0.123, "cohesive_energy_eV_per_atom": 4.4, "band_gap_eV": 0.0, "magnetic_order": "none"}, "structure": {"origin_choice": 2, "cell": {"a": 3.481, "c": 6.605}, "sites": [["Zr", "2c", 0.25, 0.25, 0.1444], ["Ag", "2c", 0.25, 0.25, 0.6129]], "relaxed_in": "r²SCAN", "starting_structure": "a measured one from the Crystallography Open Database", "before_relaxation": {"space_group": "P4/nmm", "origin_choice": 2, "cell": {"a": 3.468, "c": 6.603}, "sites": [["Zr", "2c", 0.25, 0.25, 0.145], ["Ag", "2c", 0.25, 0.25, 0.605]]}}, "measured": ["Measured at an unlisted temperature: a = 3.468 Å and c = 6.603 Å (Acta Chemica Scandinavica, 1952; COD 1509569). The relaxed volume is 0.8% larger. In the measured cell, the relaxed fractional coordinates put every atom within 0.06 Å of its measured place."], "notes_on_the_results": {"notes": ["Relaxed ZrAg: space group P4/nmm, 4 atoms in the primitive cell, 20.01 Å³ per atom, 8.26 g/cm³", "Neighbours: Zr has 6 Ag (4 at 2.94, 1 at 3.09 and 1 at 3.51 Å) and 8 Zr (4 at 3.11 and 4 at 3.48 Å). Ag has 4 Ag at 2.88 Å and 6 Zr (4 at 2.94, 1 at 3.09 and 1 at 3.51 Å) [4 more Ag at 3.48 Å].", "Formation energy: −0.123 eV per atom, from ω-Zr (space group P6/mmm, lower in r²SCAN than its usual form) and fcc Ag (space group Fm-3m).", "Cohesive energy: 4.40 eV per atom, from free atoms. The elements' own are Zr 5.68, Ag 2.87. These all leave out spin–orbit coupling, which usually lowers a free atom's energy more than a bound one's, and so would probably lower the crystal's cohesive energy by up to about 0.05 eV per atom.", "Magnetism: no moments. No lower state came from starting with parallel spins.", "Band gap (r²SCAN): none, so it is a metal. The density of states at the Fermi level, averaged over about 0.1 eV, is 0.54 per eV per atom."]}, "run_times": {"this_calculation": ["VASP, r²SCAN single point, 3 runs (4 atoms, light settings): from 39 s (64 k-points, spin-polarised) to 1.8 min (294 k-points, spin-polarised) on 4 vCPUs, summing to 3.4 min.", "The learned potential PET-OMat, finite-difference Hessian to precondition DFT's relaxation, 2 runs (4 atoms): 7 to 10 s each on 4 vCPUs (Intel Xeon).", "VASP, r²SCAN relaxation (4 atoms, 216 k-points, 2 steps): 82 s on 4 vCPUs (Intel Xeon).", "VASP, r²SCAN relaxation (4 atoms, 1,352 k-points, 2 steps): 2.5 min on 16 vCPUs (AMD EPYC).", "VASP, r²SCAN single point with band energies (4 atoms, 512 k-points, bands at 148 k-points): 3.0 min on 4 vCPUs (AMD EPYC).", "Together these used 72 vCPU-minutes."]}}